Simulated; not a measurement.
{"formula": "SrHf2F11", "space_group": "Ibam", "property": "Bader charges", "method": {"name": "r²SCAN, with Bader's analysis of the density", "program": "our DFT code", "known_error": "In our tests on over 100 crystals, our DFT code's and VASP's mean charges of an element differed by 0.01 e in the median, and by about 0.3 e at most, in perchlorates, where our DFT code's match a calculation with all the electrons."}, "notes": ["A Bader charge is not an oxidation state: in a salt it's usually smaller, and in an alloy it also counts how the atoms share the space.", "Our own script averages the atoms' charges, and gives any maximum of the density on a bond between two like atoms of a non-metal or metalloid to those atoms.", "Electrons between the atoms, as in an electride, count as an atom's unless the density has a maximum there.", "The values leave out spin–orbit coupling.", "The remaining notes are on the crystal's structure and ground state.", "r²SCAN can give a metal moments that are too large, or that the real one lacks, and can choose the wrong order."], "caution": "The crystal's structure or ground state is in some doubt; see the notes after the results.", "values": {"mean_charges_e": {"Sr": 1.77, "Hf": 2.94, "F": -0.7}, "mean_basin_volumes_Å3": {"Sr": 16.3, "Hf": 9.6, "F": 15.5}}, "structure": {"cell": {"a": 7.792, "b": 10.262, "c": 11.291}, "sites": [["Sr", "4a", 0, 0, 0.25], ["Hf", "8j", 0.1317, 0.3214, 0], ["F", "4d", 0.5, 0, 0], ["F", "8j", 0.1312, 0.718, 0], ["F", "16k", 0.1021, 0.1887, 0.1304], ["F", "16k", 0.2421, 0.0805, 0.374]], "relaxed_in": "r²SCAN", "starting_structure": "a calculated one from the Alexandria database"}, "ground_state": {"method": "r²SCAN", "program": "our DFT code", "energy_above_hull_meV_per_atom": 94, "magnetic_order": "ferromagnetic", "kind_of_order_is_decided_in_this_method": false}, "notes_on_the_results": {"notes": ["The basins leave out 9% of the cell, where the density is under 0.001 electrons per bohr³.", "The remaining notes are on the crystal's structure and ground state.", "The magnetic order is undecided, since a rougher run with opposed spins, which are slight within the atomic spheres, ended near or below parallel spins and wasn't followed up.", "The ground state's Fermi level lies about 0.1 eV below a gap of about 7.5 eV, with 2 holes between them for every 28 atoms. The crystal's carriers and moments are those of holes in its anions' p bands. A functional without exact exchange spreads such holes too far, and so can a hybrid on the same symmetric structure. A real crystal would probably trap them, on single anions or in bonds between two, and not be a magnetic metal."]}, "run_times": {"this_property": ["Our DFT code, r²SCAN single point with Bader charges (28 atoms, 256 k-points, spin-polarised): 86 s on 16 vCPUs (AMD EPYC)."]}}